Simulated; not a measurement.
{"formula": "Sc4NiPd3", "space_group": "P4/mmm", "property": "electric field gradients and quadrupole couplings", "method": {"name": "r²SCAN", "program": "our DFT code", "known_error": "In our tests on 74 crystals, 83 quadrupole couplings of various elements lay typically 10% from the measured ones, and within 25% four times in five, though small ones can be far off."}, "notes": ["The gradients are for atoms at rest. Vzz is the tensor's principal value of largest size. A coupling is the size of eQVzz/h, for the isotope's tabulated quadrupole moment Q (Stone, IAEA, INDC(NDS)-0833, 2021). A site's number counts its element's sites in the structure's order.", "The gradient at Ni is less sure than the known error says. In our repeats of gradients over 0.3 × 10²¹ V/m² that passed our other checks, our DFT code's and VASP's sizes differed by over a quarter at 17 of 48 sites of Ni and 12 of 44 of Ir, against 4% of all others."], "caution": "Some of these results are doubtful; see the notes after them.", "structure": {"cell": {"a": 3.254, "c": 13.073}, "sites": [["Sc", "2g", 0, 0, 0.1165], ["Sc", "2g", 0, 0, 0.3721], ["Ni", "1c", 0.5, 0.5, 0], ["Pd", "1d", 0.5, 0.5, 0.5], ["Pd", "2h", 0.5, 0.5, 0.2456]], "relaxed_in": "r²SCAN", "starting_structure": "a calculated one from the Alexandria database"}, "values": {"sites": {"Sc1": {"Vzz_1e21_V_per_m2": 0.24, "asymmetry": 0.0, "Vzz_axis": "along c (towards a neighbouring Sc)", "isotope": "45Sc", "quadrupole_coupling_size_MHz": 1.26, "highest_NQR_line_MHz": 0.27}, "Sc2": {"Vzz_1e21_V_per_m2": -0.19, "asymmetry": 0.0, "Vzz_axis": "along c", "isotope": "45Sc", "quadrupole_coupling_size_MHz": 0.991, "highest_NQR_line_MHz": 0.212}, "Ni": {"Vzz_1e21_V_per_m2": 0.66, "asymmetry": 0.0, "isotope": "61Ni", "quadrupole_coupling_size_MHz": 2.6, "highest_NQR_line_MHz": 1.3}, "Pd1": {"Vzz_1e21_V_per_m2": null}, "Pd2": {"Vzz_1e21_V_per_m2": -0.68, "asymmetry": 0.0, "isotope": "105Pd", "quadrupole_coupling_size_MHz": 10.8, "highest_NQR_line_MHz": 3.25}}}, "ground_state": {"method": "r²SCAN", "program": "our DFT code", "energy_above_hull_meV_per_atom": 4, "magnetic_order": "none"}, "notes_on_the_results": {"notes": ["In 10²¹ V/m², Vzz comes out as +0.23 (asymmetry 0.00) at Pd1. That isn't given as a value, since it changes much with the k-points.", "At Sc1, a coarser mesh of k-points changes the gradient by 24%.", "At Sc2, a coarser mesh of k-points changes the gradient by 23%.", "The gradient at Pd2 is what is left of large parts that cancel. In our repeats of gradients over 0.3 × 10²¹ V/m² that passed our other checks, our DFT code's and VASP's sizes differed by over a quarter at 3 of 36 sites of Pd and 12 of 55 of Pt.", "At Ni and Pd2, a coarser mesh of k-points may change the gradient by up to a quarter, or by 0.04 × 10²¹ V/m² where it is small."]}, "run_times": {"this_property": ["Our DFT code, r²SCAN single point with electric field gradients (8 atoms, 2,888 k-points): 8 s on 16 vCPUs (AMD EPYC).", "Our DFT code, r²SCAN single point with electric field gradients (8 atoms, 1,350 k-points): 35 s on 4 vCPUs (AMD EPYC).", "Together these used 4.5 vCPU-minutes."]}}